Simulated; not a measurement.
{"formula": "K2V3O8", "space_group": "P4bm", "property": "orbital make-up of the electronic states", "method": {"name": "r²SCAN+U (U = 1 eV on V), with Löwdin's projections of the states", "program": "our DFT code", "known_error": "In our tests on eleven compounds of Cr to Ni, VASP's U, which acts on other orbitals than our DFT code's, gave the d states 1 to 9 points more of the valence edge, in one made the lowest empty state another band's, and moved the d states' centre up by up to 0.4 eV and the anion's p down by up to 0.6 in the five where those were compared, while another choice of orbitals often changes a share by 10 to 60% of itself."}, "notes": ["Our DFT code projects the states on free atoms' orbitals, made orthogonal by Löwdin's method, and our own script averages over energy, so counts and shares are approximate.", "A shell's centre is the mean energy of the middle 80% of its filled states, over all its element's atoms, and its marks are the means around their 10% and 90% points. Its count includes its share of the bonds, so a formally empty shell has one too.", "What a shell has below the lowest energy that is counted, as in the 2s bands of N, O and F, is left out, so its count can be short.", "Energies are from the valence-band top, and states are counted down to −12 eV, or −17 for K 3p. A shell may have gaps between its marks, so its centre is a mean and needn't be a level. Weight in a distant band can pull a mark far out, and the centre too.", "The U lowers the filled states of the shell that it acts on and raises the empty ones, so these figures depend on its size.", "The shares of the highest filled and the lowest empty state are means over any states that are degenerate with them. Those within 0.3 eV can differ, since a flatter band nearby can outweigh that state.", "The rest of the states lies in shells that aren't named, such as most elements' outer s, or in no orbital, as between the atoms. Most metals' empty p shells aren't projected on, so their neighbours' counts and shares take in part of that weight.", "The remaining notes are on the crystal's structure and ground state.", "r²SCAN+U can choose the wrong magnetic order, or give one to a crystal that really has none.", "A U can give moments to a compound with one d electron that really has none, as it does the metal SrVO₃, and VO₂, whose ions really pair."], "caution": "The crystal's structure or ground state is in some doubt; see the notes after the results.", "structure": {"cell": {"a": 8.872, "c": 5.282}, "sites": [["K", "4c", 0.1691, 0.6691, 0], ["V", "2a", 0, 0, 0.461], ["V", "4c", 0.3659, 0.8659, 0.4685], ["O", "2a", 0, 0, 0.7639], ["O", "2b", 0.5, 0, 0.3465], ["O", "4c", 0.3693, 0.8693, 0.7777], ["O", "8d", 0.0866, 0.1921, 0.3533]], "relaxed_in": "r²SCAN+U (U = 1 eV on V)", "starting_structure": "a calculated one from the Materials Project"}, "values": {"filled_shells": {"K 3p": {"electrons_per_atom": 6.0, "centre_eV": -12.95, "lower_mark_eV": -13.0, "upper_mark_eV": -12.9}, "V 3d": {"electrons_per_atom": 3.0, "centre_eV": -4.62, "lower_mark_eV": -5.8, "upper_mark_eV": -1.7}, "O 2p": {"electrons_per_atom": 4.8, "centre_eV": -3.91, "lower_mark_eV": -5.6, "upper_mark_eV": -2.5}}, "shares_within_0.3_eV_of_the_valence_band_top_percent": {"V 3d": 79, "O 2p": 20, "the rest": 2}, "shares_within_0.3_eV_of_the_conduction_band_bottom_percent": {"V 3d": 74, "O 2p": 23, "the rest": 3}, "shares_of_the_highest_filled_state_percent": {"V 3d": 78, "O 2p": 21, "the rest": 2}, "shares_of_the_lowest_empty_state_percent": {"V 3d": 70, "O 2p": 26, "the rest": 4}, "other_spins_edge_below_the_valence_band_top_eV": 2.09, "other_spins_edge_above_the_conduction_band_bottom_eV": 0.06, "top_and_bottom_have_opposite_spins": false}, "ground_state": {"method": "r²SCAN+U", "program": "our DFT code", "energy_above_hull_meV_per_atom": 0, "magnetic_order": "ferromagnetic", "kind_of_order_is_decided_in_this_method": false}, "notes_on_the_results": {"notes": ["The highest energy at which K 3p holds most of the states is −12.84 eV, and the next band begins 6.75 eV above that.", "The remaining notes are on the crystal's structure and ground state.", "The magnetic order is undecided, since the lowest states are too close to rank with confidence.", "The electrons with a U may settle in several states, and this is the lowest that a search found in this cell."]}, "run_times": {"this_property": ["Our DFT code, r²SCAN+U single point with density of states (26 atoms, 45 k-points, 539-point k-mesh for the density of states, spin-polarised): 96 s on 16 vCPUs (AMD EPYC)."]}}